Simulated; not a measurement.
{"formula": "Ca2Pd(PO4)2", "space_group": "C2/m", "property": "large polarons", "method": {"name": "r²SCAN, by Fröhlich's model and Feynman's solution of it, from the band masses, the Born charges and the vibrations at Γ", "program": "dft", "known_error": "In our tests on six simple semiconductors and halides, the electrons' coupling lay within 20% of the value that follows from measurements in five (listed by Devreese, arXiv:cond-mat/0004497) and was half of it in CuCl (whose measured phonon we took from memory), and holes, edges of d or f bands and compounds of Pb, Bi or Po weren't tested."}, "notes": ["Masses are in electron masses, at the polar phonons' energy from each band edge, and α is the Fröhlich coupling. The model leaves out short-range forces, which can trap a carrier whatever its α.", "Here k is in the reciprocal vectors of the cell that is given.", "The remaining notes are on the crystal's structure and ground state.", "In our tests on compounds of Rh, Ir, Pd, Pt or Au with oxygen or a halogen, the gap in r²SCAN was typically 30 to 50% narrower than HSE06's, which may itself be too wide."], "values": {"electron_frohlich_coupling": 9.3, "electron_polaron_binding_meV": null, "electron_polaron_mass_m_e": null, "hole_frohlich_coupling": 16.2, "hole_polaron_binding_meV": null, "hole_polaron_mass_m_e": null, "mean_longitudinal_polar_phonon_meV": 42}, "structure": {"cell": {"a": 11.203, "b": 5.095, "c": 6.298, "beta": 107.99}, "sites": [["Ca", "4i", 0.3349, 0, 0.2786], ["Pd", "2a", 0, 0, 0], ["P", "4i", 0.3465, 0, 0.7756], ["O", "4i", 0.2147, 0, 0.6108], ["O", "4i", 0.4478, 0, 0.6629], ["O", "8j", 0.1425, 0.258, 0.0656]], "relaxed_in": "r²SCAN", "starting_structure": "a calculated one, made by putting other elements into a structure from the Materials Project or the Crystallography Open Database and relaxing it with the learned potential PET-OMat"}, "ground_state": {"method": "r²SCAN", "program": "dft", "energy_above_hull_meV_per_atom": 37, "magnetic_order": "none"}, "notes_on_the_results": {"notes": ["ε∞ is 3.13 and ε₀ is 13.6, and 1/ε∞ − 1/ε₀, as a mean over directions, is 0.234. The longitudinal polar modes that screen most lie between 13 and 135 meV. One mean stands for them only roughly.", "Electrons, at a point near k = (0, 0.47, 0.5): the conductivity mass is 2.4, and α uses ⟨√m⟩² = 5.0. Summed over the polar modes, α is 9.30, and with a mean phonon of 45 meV the length √(ħ/2mω) is 4.1 Å. The polaron is bound by 538 meV, and its mass is 760. With the band's anisotropy, the coupling adds to the polaron's mass, to first order, as α = 18.19 would in a round band. By direction and band, the masses run from about 0.79 to 34 or more, so one mass stands for them only roughly. The polaron's binding and mass count as no value, since so strongly coupled a carrier may well trap itself and hop, which a large polaron's model doesn't describe. Many carriers would lie further from the edge than the band was followed, so the conductivity mass and the polaron's mass are rough.", "Holes, at the zone-boundary point k = (0.5, 0.5, 0): the conductivity mass is 5.2, and α uses ⟨√m⟩² = 16. Summed over the polar modes, α is 16.17, and with a mean phonon of 46 meV the length √(ħ/2mω) is 2.3 Å. The polaron is bound by 1390 meV, and its mass is 36000. With the band's anisotropy, the coupling adds to the polaron's mass, to first order, as α = 35.28 would in a round band. By direction and band, the masses run from about 1.7 to 350 or more, so one mass stands for them only roughly. The polaron's binding and mass count as no value, since so strongly coupled a carrier may well trap itself and hop, which a large polaron's model doesn't describe. Many carriers would lie further from the edge than the band was followed, so the conductivity mass and the polaron's mass are rough.", "Each band within 0.12 eV of an edge is calculated out to 0.4 Å⁻¹ from it, and interpolated smoothly between the calculated directions. The conductivity mass is from the carriers' mean squared speed in those bands, by Boltzmann's weights. Their kT is set to two fifths of the phonons' energy, so that a parabolic band's current would be carried at that energy.", "For the coupling and the range of masses, a band is taken as a parabola in each direction, which understates α and the polaron's mass where it flattens further out. Where it doesn't reach the phonons' energy, the parabola is fitted where it comes nearest to that, and is rough. In the coupling, a split-off band counts by its Boltzmann factor at 300 K, or is left out if it's over 0.04 eV away and flat in some direction. A polaron's mass is the conductivity mass times the factor that Feynman's whole solution gives for the ellipsoid that best fits its band."]}, "run_times": {"this_property": ["r²SCAN DFPT Γ-point phonons, permittivity and Born charges with their ground state (13 atoms, 96 k-points, further k-points of its own for the field's response): 40 s on 16 vCPUs (AMD EPYC).", "r²SCAN single point with band energies, 2 runs (13 atoms, 50 k-points): 10 s (bands at 197 k-points) and 12 s (bands at 189 k-points) on 16 vCPUs (AMD EPYC).", "r²SCAN single point with band energies (13 atoms, 50 k-points, bands at 1 k-point): 8 s on 4 vCPUs (AMD EPYC).", "Together these used 17 vCPU-minutes."]}}